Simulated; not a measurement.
{"formula": "Ni6OF11", "space_group": "Cm", "property": "band gap and magnetic moments under pressure", "method": {"name": "r²SCAN+U (U = 2.4 eV on Ni), from cells of slightly less and more volume with the shape and atoms relaxed, at 0 K", "program": "dft", "known_error": "In our tests of r²SCAN on nine mostly stiff crystals without moments, the gap's dE/d ln V was on average 1.0 eV from the measured one and its dE/dP 7 meV per GPa, though a soft crystal's error per GPa can be many times that, and those tests say nothing of a magnet's slopes."}, "notes": ["The remaining notes are on the crystal's structure and ground state.", "In our tests on five chlorides and bromides, the gap in r²SCAN with a U was up to 1.5 eV too narrow. We have tested no fluoride, whose gap may be several eV too narrow.", "r²SCAN+U can choose the wrong magnetic order, or give one to a crystal that really has none."], "structure": {"cell": {"a": 8.975, "b": 6.62, "c": 7.227, "beta": 111.82}, "sites": [["Ni", "2a", 0, 0, 0], ["Ni", "2a", 0.0019, 0, 0.4866], ["Ni", "2a", 0.3234, 0, 0.3275], ["Ni", "2a", 0.3318, 0, 0.8248], ["Ni", "2a", 0.6631, 0, 0.1583], ["Ni", "2a", 0.6675, 0, 0.6576], ["O", "2a", 0.0978, 0, 0.2887], ["F", "2a", 0.2317, 0, 0.0268], ["F", "2a", 0.4349, 0, 0.6249], ["F", "2a", 0.5578, 0, 0.3582], ["F", "2a", 0.7655, 0, 0.9564], ["F", "2a", 0.9021, 0, 0.6958], ["F", "4b", 0.1662, 0.1979, 0.6577], ["F", "4b", 0.3288, 0.3038, 0.3269], ["F", "4b", 0.4981, 0.1974, 0.9911]], "relaxed_in": "r²SCAN+U (U = 2.4 eV on Ni)", "starting_structure": "a calculated one from the Materials Project"}, "values": {"gap_slope_with_pressure_meV_per_GPa": -34.3, "gap_slope_with_log_volume_eV": 4.22, "least_direct_gap_slope_with_log_volume_eV": null, "log_moment_slope_with_log_volume": 0.05, "hydrostatic_bulk_modulus_GPa": 123}, "ground_state": {"method": "r²SCAN+U", "program": "dft", "energy_above_hull_meV_per_atom": 34, "band_gap_eV": 1.45, "magnetic_order": "antiferromagnetic"}, "notes_on_the_results": {"notes": ["With 2% less and more volume (steps of 0.02 in ln V), and the shape and atoms relaxed, in the same magnetic order, the pressure changes by +2.58 and −2.34 GPa, which is a bulk modulus of 123 GPa. Each 1% of volume changes a by 0.31%, b by 0.39% and c by 0.36%, and the angles too.", "The r²SCAN+U gap changes by −84 meV when squeezed and by +85 meV when stretched, so dE/d ln V is 4.22 eV and dE/dP is −34.3 meV per GPa.", "The least direct gap is given no slope, since the cell folds the bands of a smaller one.", "The integral of the spin density's size, which is 0.70 μB per atom, changes by −0.10% when squeezed and by +0.09% when stretched, so d ln m/d ln V is 0.05."]}, "run_times": {"this_property": ["r²SCAN+U relaxation in a fixed cell, 7 runs (36 atoms, 98 k-points, spin-polarised): from 92 s (2 steps) to 3.7 min (4 steps) on 16 vCPUs, summing to 18 min.", "r²SCAN+U single point with band energies, 3 runs (36 atoms, 98 k-points, spin-polarised): from 44 s (bands at 34 k-points) to 89 s (bands at 38 k-points) on 16 vCPUs, summing to 3.4 min.", "Together these used 5.7 vCPU-hours."]}}